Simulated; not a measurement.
{"formula": "CaMnGe2O7", "space_group": "C2", "property": "relaxed structure and formation energy", "method": {"name": "r²SCAN+U (U = 1.7 eV on Mn)", "program": "dft", "known_error": "On oxides and halides with a U in our tests, it missed measured formation enthalpies by 0.03 eV per atom and volumes by 1% on average. Its competing phases and elements may have used one too. Put on one zero, their energies agreed within 0.13 meV per atom in nine of ten, but about one magnetic run in fifty ended in another state."}, "notes": ["A learned potential took the relaxation's first steps, and DFT finished it. No distortion of lower symmetry was looked for, except any that an order of spins or orbitals brings, so the crystal may be unstable against one.", "The hull is built from a list of measured and predicted phases of these elements, in the same method. Most of those were relaxed by a learned potential and then loosely by DFT, which in a few left the potential's cell as it was.", "The energies of the metals with a U, and of O₂, F₂ and Cl₂, each have a shift that is fitted to measured formation enthalpies.", "A label such as O1 counts that element's sites, in the structure's order.", "The formation energy is relative to fcc Ca, Mn's fitted energy, diamond Ge and O₂'s fitted energy.", "Our list of phases has no other structure of this formula, so none was compared.", "In our tests on oxides, the gap in r²SCAN with a U missed measured ones by 0.5 eV on average, and was about as often too wide as too narrow.", "r²SCAN+U can choose the wrong magnetic order, or give one to a crystal that really has none."], "caution": "Some of these results are doubtful; see the notes after them.", "values": {"formation_energy_eV_per_atom": -2.147, "energy_above_hull_meV_per_atom": 84, "band_gap_eV": 1.58, "gap_is_direct": false, "least_direct_gap_eV": 1.62, "density_g_per_cm3": 4.51, "volume_Å3_per_atom": 11.8, "magnetic_order": "ferromagnetic", "kind_of_order_is_decided_in_this_method": false, "net_moment_μB_per_formula_unit": 3.0, "dimensions_of_bonding": 3, "is_polar": true, "nearest_neighbours_Å": {"Ge–O": 1.74, "Mn–O": 1.87, "Ca–O": 2.24}, "neighbours": {"Ca": "8 O (4 at 2.24 to 2.25 and 4 at 2.62 to 2.76 Å)", "Mn": "6 O (2 at 1.87, 2 at 1.93 and 2 at 1.95 Å) [MnO₆ octahedron, angles 82 to 101°]", "Ge": "4 O (2 at 1.74, 1 at 1.76 and 1 at 1.78 Å) [GeO₄ tetrahedron, angles 97 to 118°]", "O1": "2 Ge at 1.78 Å (130° apart) and 2 Ca at 2.76 Å", "O2 and O4": "1 Ge at 1.74 to 1.76 Å, 1 Mn at 1.87 to 1.93 Å (Ge–O–Mn 128 to 129°) and 1 Ca at 2.24 to 2.25 Å", "O3": "1 Ge at 1.74 Å, 1 Mn at 1.95 Å (Ge–O–Mn 152°) and 1 Ca at 2.62 Å"}, "shortest_distances_of_other_pairs_Å": {"Ca–Ge": 3.18, "Ge–Ge": 3.23, "Mn–Ge": 3.28, "Ca–Mn": 3.31}, "lowest_mixture_of_other_formulas": [{"formula": "Ca2Mn3O8", "space_group": "C2/m", "share_of_atoms": 0.394, "formation_energy_eV_per_atom": -2.432, "structure_is_from": "the Materials Project"}, {"formula": "GeO2", "space_group": "P4_2/mnm", "share_of_atoms": 0.364, "formation_energy_eV_per_atom": -1.917, "structure_is_from": "the Materials Project"}, {"formula": "CaGe2O5", "space_group": "Pbam", "share_of_atoms": 0.242, "formation_energy_eV_per_atom": -2.377, "structure_is_from": "the Materials Project"}], "energy_above_that_mixture_meV_per_atom": 84}, "structure": {"cell": {"a": 6.794, "b": 8.246, "c": 4.703, "beta": 99.88}, "sites": [["Ca", "2a", 0, 0, 0], ["Mn", "2a", 0, 0.599, 0], ["Ge", "4c", 0.2238, 0.2663, 0.4265], ["O", "2b", 0, 0.1752, 0.5], ["O", "4c", 0.1113, 0.7757, 0.2464], ["O", "4c", 0.1796, 0.4443, 0.2268], ["O", "4c", 0.2081, 0.6077, 0.786]], "relaxed_in": "r²SCAN+U (U = 1.7 eV on Mn)", "before_relaxation": {"source": "a calculated one from the Alexandria database", "space_group": "C2", "cell": {"a": 6.869, "b": 8.439, "c": 4.772, "beta": 100.15}, "sites": [["Ca", "2a", 0, 0, 0], ["Mn", "2a", 0, 0.6031, 0], ["Ge", "4c", 0.2235, 0.2705, 0.4235], ["O", "2b", 0, 0.1819, 0.5], ["O", "4c", 0.1096, 0.7798, 0.25], ["O", "4c", 0.1843, 0.4478, 0.2266], ["O", "4c", 0.2122, 0.6125, 0.7893]]}}, "notes_on_the_results": {"notes": ["Through its 8 O, Ca shares edges with 3 Mn and 2 Ge, and corners with 2 Ca and 6 Ge. Through its 6 O, Mn shares edges with 3 Ca, and corners with 6 Ge. Through its 4 O, Ge shares an edge with 1 Ca, and corners with 3 Ca, 3 Mn and 1 Ge (Ge–O–Ge 130°).", "The CaGe₂O₅ in the mixture lies 2 meV per atom below a measured form, which is in space group P-1 (COD 8103645).", "The magnetic order is undecided, since the lowest states are too close to rank with confidence.", "Occupations of the d shells' natural orbitals, out of 1 for each spin, with U = 1.7 eV on Mn: Mn, majority 0.99 × 3, 0.47, 0.46 and minority 0.32, 0.28, 0.13 × 2, 0.11.", "The band gap runs from the top of the valence bands at the zone-boundary point k = (0, 0, 0.5) in the minority spin to the bottom of the conduction bands at a point near k = (0.73, 0, −0.38) in the other. The least direct gap within one spin lies at the zone-boundary point k = (0, 1, 0.5). Here k is in the reciprocal axes of the conventional cell."]}, "run_times": {"relaxation_and_ground_state": ["The learned potential PET-OMat, first guess at the structure, which DFT may not use (11 atoms): 7 s on 4 vCPUs (Intel Xeon).", "r²SCAN+U single point, 10 runs: from 14 s (11 atoms, 75 k-points, spin-polarised, light settings) to 30 s (11 atoms, 75 k-points, spin-polarised) on 4 vCPUs (AMD EPYC), summing to 3.1 min.", "r²SCAN+U single point, 8 runs (spin-polarised): from 12 s (22 atoms, 48 k-points, light settings) to 2.1 min (44 atoms, 96 k-points) on 16 vCPUs (AMD EPYC), summing to 4.2 min.", "r²SCAN+U relaxation (11 atoms, 75 k-points, spin-polarised, 6 steps): 12 s on 16 vCPUs (AMD EPYC).", "r²SCAN+U single point with band energies, 3 runs (11 atoms, 384 k-points, spin-polarised): from 20 s (bands at 11 k-points) to 30 s (bands at 146 k-points) on 16 vCPUs (AMD EPYC), summing to 73 s.", "Together these used 1.7 vCPU-hours."]}}